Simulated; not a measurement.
{"material": "NiSb₂ on AlGaN₂(10-10)", "family": "contacts to nitride semiconductors", "design": {"semiconductor": "AlGaN2", "face": "(10-10)", "contact": "NiSb2"}, "name": "NiSb₂ on AlGaN₂(10-10)", "semiconductor": "AlGaN2", "semiconductor_face": "(10-10)", "contact": "NiSb2", "contact_structure": "relaxed from COD 9012553", "contact_space_group": "Pnnm", "spin": "none, so any magnetic order is left out", "terminating_element": null, "segregated_element": null, "method": "Periodic cells of alternating semiconductor and contact, each with two interfaces and its own orientation of the contact, which takes the strain. The learned potential PET-MAD chose each cell's endings and arrangement. Our DFT code then relaxed all but the semiconductor's middle in r²SCAN (PAW, 480 eV). A barrier joins r²SCAN's Fermi level to the bulk's HSE06 band edges through the electrostatic potential in that middle, with spin–orbit coupling in the valence edge. It is the named face's, and the interface energy is the mean of that face's and the opposite one's. The interface energy is against the bulk semiconductor and the strained contact, whose strain energy is the learned potential's, at the chemical potentials given, which are in the middle of any range that is left free, and against the pure element for any added atoms. That with no reservoir has each cell at the potentials that favour it least, of those that the two crystals allow with the difference between the two mixed elements held as given. A relaxation has settled once its forces are under 0.12 eV/Å and the next step promises under 0.03 eV, or once they are under 0.35 eV/Å and two steps have gained under 0.03 eV.", "check_against_measurements": {"summary": "This method failed its comparison with measurements on such contacts. Against published electron barriers of 13 contacts on GaN and AlN, it was 1.16 eV off (root mean square), though studies of n-type and p-type layers differ by more than that among themselves. Within one study, the difference between two contacts was 1.00 eV off, which is worse than the 0.42 eV of predicting none. AlGaN₂, BN, most compounds and interface energies are unchecked. That comparison came before the search was made to favour stoichiometric faces, and a rerun of most of its cases was still worse than predicting none. The calculated gaps of GaN and AlN are 3.15 and 5.61 eV, against a measured 3.43 (Liu et al., MRS Proceedings) and 6.02 (Physical Review B 82, 075208, 2010). So these values are this method's, and aren't known to be a real contact's.", "properties": {}}, "notes": ["with one cell, the barrier is that of the arrangement found, and another search could give a different one", "this face is nonpolar, but the ordered crystal's two sides differ, so the barrier is one side's, and is rough, as the potential's slope in the semiconductor's middle is followed in a straight line to the face", "every interface is clean and at 0 K; the search lets the outer 3 to 4 Å of each crystal mix, which for a reactive metal can take up most or all of the contact, as that may be only 11 Å thick", "the search is short and can miss the lowest arrangement, and the barriers have no image lowering or band bending", "the k-mesh is shifted to leave out the zone's centre, so states at a band's very edge aren't sampled; a negative barrier means that the Fermi level lies in the band, and its size is rough", "VASP supplied the band edges' small steps from the k-mesh to the true extrema, and the spin–orbit shift", "the two mixed elements' chemical potentials differ as the energies of formation of AlN and GaN do, or as nearly as the contact allows", "in choosing the cells, any more or less N than a stoichiometric face has was priced at whichever end of the semiconductor's range of chemical potentials favours it least", "AlGaN₂ is an ordered crystal, which stands for the alloy with equal parts"], "electron_barrier_eV": 1.98, "hole_barrier_eV": 2.21, "hse06_band_gap_eV": 4.18, "interface_energy_J_per_m2": 1.9, "interface_energy_with_no_reservoir_J_per_m2": 1.9, "values_are": "means over the cells", "cells_without_a_result": 0, "barrier_standard_error_eV": 0.27, "barrier_standard_error_is": "from the 0.27 eV by which such a contact's cells usually scatter", "chemical_potentials_against_the_elements_eV": {"Al": -2.6, "Ga": -0.65, "N": -0.65, "Ni": -0.29, "Sb": -0.15}, "cells": [{"contact_face": "(001)", "contact_strains_percent": [-0.3, -1.8], "area_angstrom2": 32.1, "formula": "Al18Ga18N36Ni7Sb14", "electron_barrier_eV": 1.98, "hole_barrier_eV": 2.21, "interface_energy_J_per_m2": 1.9, "rough_electron_barrier_at_the_opposite_face_eV": 1.57, "k_mesh": [6, 4, 1], "largest_force_eV_per_angstrom": 0.077, "relaxation_settled": true, "thickest_mixed_layer_angstrom": 0.0, "contact_atoms": 21, "contact_atoms_over_3.6_angstrom_from_the_semiconductors": 15, "structure_from_the_learned_potential": {"lattice_angstrom": [[0.0, 5.098, 0.0], [-6.291, 0.0, 0.0], [-1.585, 2.496, 38.44]], "species": ["Sb", "Ni", "Sb", "Sb", "Sb", "Ni", "N", "N", "Al", "Al", "Ga", "N", "Ga", "N", "N", "N", "Al", "Al", "N", "N", "Ga", "Ga", "Al", "N", "Al", "N", "Ga", "N", "Ga", "N", "Al", "N", "Al", "N", "Ga", "N", "Ga", "N", "Al", "N", "Al", "N", "Ga", "N", "Ga", "N", "Al", "N", "Al", "N", "Ga", "N", "Ga", "N", "Al", "N", "Al", "N", "Ga", "N", "Ga", "N", "Al", "Al", "N", "N", "Ga", "N", "Ga", "N", "N", "Al", "Al", "N", "Ga", "N", "N", "Ga", "Ni", "Sb", "Sb", "Sb", "Ni", "Sb", "Ni", "Sb", "Sb", "Sb", "Ni", "Sb", "Ni", "Sb", "Sb"], "cartesian_positions_angstrom": [[-0.594, 3.338, -15.325], [-2.891, 4.433, -15.312], [-5.168, 0.531, -15.242], [-1.896, 0.744, -13.523], [-3.715, 2.876, -13.436], [-6.032, 2.007, -13.237], [-0.004, 3.177, -11.522], [-3.184, 3.25, -11.37], [-0.006, 5.071, -11.327], [-3.086, 5.1, -11.183], [-1.544, 2.552, -10.517], [-4.713, 0.584, -10.454], [-4.776, 2.553, -10.474], [-1.525, 0.587, -10.344], [-1.575, 3.205, -8.674], [-4.73, 3.206, -8.658], [-4.722, 5.099, -8.594], [-1.556, 5.095, -8.554], [-3.149, 0.579, -7.714], [-6.277, 0.584, -7.695], [-3.146, 2.545, -7.736], [-0.008, 2.545, -7.722], [-6.286, 0.007, -5.878], [-6.293, 3.212, -5.913], [-3.147, 0.007, -5.887], [-3.146, 3.21, -5.921], [-1.573, 2.55, -4.994], [-1.573, 0.584, -4.994], [-4.718, 2.55, -4.994], [-4.718, 0.584, -4.994], [-4.718, 0.012, -3.178], [-4.718, 3.217, -3.178], [-1.573, 0.012, -3.178], [-1.573, 3.217, -3.178], [-6.291, 2.55, -2.27], [-6.291, 0.584, -2.27], [-3.145, 2.55, -2.27], [-3.145, 0.584, -2.27], [-3.145, 0.012, -0.454], [-3.145, 3.217, -0.454], [-6.291, 0.012, -0.454], [-6.291, 3.217, -0.454], [-4.718, 2.55, 0.454], [-4.718, 0.584, 0.454], [-1.573, 2.55, 0.454], [-1.573, 0.584, 0.454], [-1.573, 0.012, 2.27], [-1.573, 3.217, 2.27], [-4.718, 0.012, 2.27], [-4.718, 3.217, 2.27], [-3.145, 2.55, 3.178], [-3.145, 0.584, 3.178], [-6.291, 2.55, 3.178], [-6.291, 0.584, 3.178], [-6.291, 0.012, 4.994], [-6.291, 3.217, 4.994], [-3.145, 0.012, 4.994], [-3.145, 3.217, 4.994], [-1.569, 2.55, 5.884], [-1.575, 0.588, 5.905], [-4.72, 2.552, 5.893], [-4.719, 0.587, 5.912], [-1.578, 5.109, 7.713], [-4.72, 5.108, 7.724], [-1.557, 3.218, 7.702], [-4.722, 3.213, 7.722], [-3.128, 2.546, 8.578], [-0.011, 0.582, 8.636], [-0.003, 2.544, 8.615], [-3.148, 0.586, 8.644], [-3.087, 3.221, 10.377], [-0.056, 5.113, 10.443], [-3.12, 5.112, 10.471], [-6.286, 3.218, 10.48], [-4.659, 2.573, 11.25], [-4.755, 0.635, 11.296], [-1.583, 0.567, 11.419], [-1.565, 2.526, 11.408], [-1.326, 4.511, 13.189], [-5.306, 0.301, 13.376], [-3.493, 3.271, 13.551], [-0.451, 3.039, 15.209], [-4.479, 1.826, 15.296], [-2.171, 0.743, 15.296], [-1.325, 4.396, 17.234], [-5.348, 0.412, 17.234], [-3.585, 3.244, 17.271], [-0.454, 2.965, 19.206], [-4.479, 1.832, 19.209], [-2.209, 0.7, 19.209], [-1.326, 4.394, 21.179], [-5.349, 0.415, 21.185], [-3.588, 3.246, 21.152]]}, "structure_relaxed_in_r2scan": {"lattice_angstrom": [[0.0, 5.098, 0.0], [-6.291, 0.0, 0.0], [-1.583, 2.506, 38.489]], "species": ["Sb", "Ni", "Sb", "Sb", "Sb", "Ni", "N", "N", "Al", "Al", "Ga", "N", "Ga", "N", "N", "N", "Al", "Al", "N", "N", "Ga", "Ga", "Al", "N", "Al", "N", "Ga", "N", "Ga", "N", "Al", "N", "Al", "N", "Ga", "N", "Ga", "N", "Al", "N", "Al", "N", "Ga", "N", "Ga", "N", "Al", "N", "Al", "N", "Ga", "N", "Ga", "N", "Al", "N", "Al", "N", "Ga", "N", "Ga", "N", "Al", "Al", "N", "N", "Ga", "N", "Ga", "N", "N", "Al", "Al", "N", "Ga", "N", "N", "Ga", "Ni", "Sb", "Sb", "Sb", "Ni", "Sb", "Ni", "Sb", "Sb", "Sb", "Ni", "Sb", "Ni", "Sb", "Sb"], "cartesian_positions_angstrom": [[-0.613, 3.324, -15.336], [-2.91, 4.428, -15.34], [-5.19, 0.5, -15.284], [-1.934, 0.731, -13.536], [-3.73, 2.837, -13.474], [-6.05, 1.965, -13.241], [-0.004, 3.204, -11.484], [-3.197, 3.259, -11.384], [0.008, 5.105, -11.364], [-3.086, 5.118, -11.202], [-1.55, 2.572, -10.535], [-4.707, 0.595, -10.429], [-4.776, 2.563, -10.484], [-1.519, 0.612, -10.347], [-1.578, 3.216, -8.667], [-4.727, 3.212, -8.645], [-4.72, 5.106, -8.607], [-1.553, 5.109, -8.575], [-3.145, 0.585, -7.706], [-6.276, 0.589, -7.689], [-3.145, 2.549, -7.743], [-0.009, 2.55, -7.733], [-6.287, 0.008, -5.889], [-6.293, 3.211, -5.909], [-3.147, 0.008, -5.897], [-3.145, 3.21, -5.914], [-1.573, 2.55, -4.994], [-1.573, 0.584, -4.994], [-4.718, 2.55, -4.994], [-4.718, 0.584, -4.994], [-4.718, 0.012, -3.178], [-4.718, 3.217, -3.178], [-1.573, 0.012, -3.178], [-1.573, 3.217, -3.178], [-6.291, 2.55, -2.27], [-6.291, 0.584, -2.27], [-3.145, 2.55, -2.27], [-3.145, 0.584, -2.27], [-3.145, 0.012, -0.454], [-3.145, 3.217, -0.454], [-6.291, 0.012, -0.454], [-6.291, 3.217, -0.454], [-4.718, 2.55, 0.454], [-4.718, 0.584, 0.454], [-1.573, 2.55, 0.454], [-1.573, 0.584, 0.454], [-1.573, 0.012, 2.27], [-1.573, 3.217, 2.27], [-4.718, 0.012, 2.27], [-4.718, 3.217, 2.27], [-3.145, 2.55, 3.178], [-3.145, 0.584, 3.178], [-6.291, 2.55, 3.178], [-6.291, 0.584, 3.178], [-6.291, 0.012, 4.994], [-6.291, 3.217, 4.994], [-3.145, 0.012, 4.994], [-3.145, 3.217, 4.994], [-1.569, 2.549, 5.895], [-1.575, 0.589, 5.899], [-4.719, 2.55, 5.904], [-4.718, 0.588, 5.904], [-1.58, 5.111, 7.722], [-4.718, 5.11, 7.73], [-1.554, 3.218, 7.698], [-4.716, 3.214, 7.716], [-3.123, 2.551, 8.596], [-0.008, 0.588, 8.624], [0.001, 2.546, 8.626], [-3.15, 0.594, 8.641], [-3.077, 3.236, 10.375], [-0.054, 5.116, 10.45], [-3.123, 5.123, 10.492], [-6.274, 3.222, 10.451], [-4.655, 2.581, 11.26], [-4.767, 0.64, 11.316], [-1.576, 0.595, 11.389], [-1.545, 2.559, 11.444], [-1.355, 4.465, 13.191], [-5.332, 0.266, 13.407], [-3.538, 3.267, 13.552], [-0.482, 3.009, 15.248], [-4.501, 1.831, 15.31], [-2.196, 0.732, 15.29], [-1.343, 4.395, 17.249], [-5.369, 0.418, 17.247], [-3.6, 3.241, 17.276], [-0.462, 2.963, 19.227], [-4.479, 1.828, 19.228], [-2.214, 0.696, 19.224], [-1.341, 4.396, 21.2], [-5.367, 0.42, 21.207], [-3.598, 3.24, 21.183]]}}], "run_times": ["structure search with the learned potential PET-MAD (93 atoms): 355 s on 16 vCPUs (AMD EPYC).", "r²SCAN relaxation in our DFT code (93 atoms): 177 s on 16 vCPUs (Intel Xeon).", "r²SCAN single point in our DFT code (93 atoms): 513 s on 16 vCPUs (Intel Xeon)."]}